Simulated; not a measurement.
{"formula": "Ca2InSi", "space_group": "Amm2", "property": "relaxed structure and formation energy", "method": {"name": "r²SCAN", "program": "dft", "known_error": "On alloys and other crystals with few anions or none in our tests, it missed measured formation enthalpies by 0.05 eV per atom and volumes by 1.5% on average. Its competing phases and elements may have used any of our builds. Put on one zero, their energies agreed within 0.13 meV per atom in nine of ten, but about one magnetic run in fifty ended in another state."}, "notes": ["A learned potential took the relaxation's first steps, and DFT finished it. No distortion of lower symmetry was looked for, except any that an order of spins or orbitals brings, so the crystal may be unstable against one.", "The hull is built from a list of measured and predicted phases of these elements, in the same method. Most of those were relaxed by a learned potential and then loosely by DFT, which in a few left the potential's cell as it was.", "The states at the Fermi level are averaged over about 0.1 eV.", "A label such as Ca1 counts that element's sites, in the structure's order.", "The formation energy is relative to fcc Ca, tetragonal In and diamond Si.", "Our list of phases has no other structure of this formula, so none was compared."], "values": {"formation_energy_eV_per_atom": -0.555, "energy_above_hull_meV_per_atom": 43, "cohesive_energy_eV_per_atom": 3.36, "band_gap_eV": 0.0, "states_at_fermi_level_per_eV_per_atom": 0.24, "unenhanced_sommerfeld_coefficient_mJ_per_K2_per_mol_of_atoms": 0.56, "density_g_per_cm3": 3.37, "volume_Å3_per_atom": 27.47, "magnetic_order": "none", "dimensions_of_bonding": 3, "is_polar": true, "nearest_neighbours_Å": {"In–Si": 2.7, "Ca–Si": 3.17}, "neighbours": {"Ca1": "4 Si at 3.20 Å, 3 In (2 at 3.27 and 1 at 3.30 Å) and 6 Ca (2 at 3.83 and 4 at 3.98 Å)", "Ca2": "3 Si (1 at 3.17 and 2 at 3.36 Å), 4 In at 3.23 Å and 6 Ca (2 at 3.83 and 4 at 3.98 Å)", "In": "2 Si at 2.70 Å (105° apart) and 7 Ca (4 at 3.23, 2 at 3.27 and 1 at 3.30 Å)", "Si": "2 In at 2.70 Å (105° apart) and 7 Ca (1 at 3.17, 4 at 3.20 and 2 at 3.36 Å)"}, "lowest_mixture_of_other_formulas": [{"formula": "CaIn", "space_group": "I4/mmm", "share_of_atoms": 0.5, "formation_energy_eV_per_atom": -0.586, "structure_is_from": "the Materials Project"}, {"formula": "CaSi", "space_group": "Cmcm", "share_of_atoms": 0.5, "formation_energy_eV_per_atom": -0.609, "structure_is_from": "the Materials Project"}], "energy_above_that_mixture_meV_per_atom": 43}, "structure": {"cell": {"a": 4.282, "b": 4.54, "c": 11.304}, "sites": [["Ca", "2a", 0, 0, 0], ["Ca", "2b", 0.5, 0, 0.2812], ["In", "2a", 0, 0, 0.7078], ["Si", "2b", 0.5, 0, 0.5617]], "relaxed_in": "r²SCAN", "before_relaxation": {"source": "a calculated one from the Open Quantum Materials Database", "space_group": "Amm2", "cell": {"a": 4.288, "b": 4.544, "c": 11.319}, "sites": [["Ca", "2a", 0, 0, 0], ["Ca", "2b", 0.5, 0, 0.2819], ["In", "2a", 0, 0, 0.7091], ["Si", "2b", 0.5, 0, 0.5601]]}}, "notes_on_the_results": {"notes": ["The relaxed crystal is itself among the listed phases, one built by analogy with a form of Ca₂GaSi.", "No moments survive from a start with parallel spins."]}, "run_times": {"relaxation_and_ground_state": ["The learned potential PET-MAD, first guess at the structure, which DFT may not use (4 atoms): 10 s on 4 vCPUs (Intel Xeon).", "r²SCAN single point, 3 runs (4 atoms): from 6 s (288 k-points, light settings) to 16 s (90 k-points, spin-polarised) on 4 vCPUs (Intel Xeon), summing to 32 s.", "r²SCAN relaxation (4 atoms, 420 k-points, 7 steps): 15 s on 4 vCPUs (Intel Xeon).", "r²SCAN relaxation (4 atoms, 1,944 k-points, 5 steps): 27 s on 16 vCPUs (Intel Xeon).", "r²SCAN single point with band energies (4 atoms, 400 k-points, bands at 304 k-points): 41 s on 4 vCPUs (Intel Xeon).", "Together these used 14 vCPU-minutes."]}}